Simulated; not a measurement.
{"formula": "La3Y2Au3", "space_group": "Immm", "property": "relaxed structure and formation energy", "method": {"name": "r²SCAN", "program": "our DFT code", "known_error": "On alloys and other crystals with few anions or none in our tests, it missed measured formation enthalpies by 0.05 eV per atom and volumes by 1.5% on average. Its competing phases and elements may have used any of our builds. Put on one zero, their energies agreed within 0.13 meV per atom in nine of ten, but about one magnetic run in fifty ended in another state."}, "notes": ["A learned potential took the relaxation's first steps, and DFT finished it. No distortion of lower symmetry was looked for, except any that an order of spins or orbitals brings, so the crystal may be unstable against one.", "The values with spin–orbit coupling rest on a further run, with no atom moved. All the others leave it out. In our tests on six compounds, our DFT code and VASP differed by 0.01 eV per atom on average in the coupling's effect on the formation energy.", "The hull is built from a list of measured and predicted phases of these elements, in the same method. Most of those were relaxed by a learned potential and then loosely by DFT, which in a few left the potential's cell as it was.", "In our tests the cohesive energies of 22 transition metals missed by 0.4 eV per atom on average, and a compound carries its elements' errors in proportion.", "The states at the Fermi level are averaged over about 0.1 eV.", "A label such as La1 counts that element's sites, in the structure's order.", "The formation energy is relative to double hcp La, hcp Y (ferromagnetic in r²SCAN, unlike the real metal; the moments lower that metal by about 40 meV per Y atom) and fcc Au.", "Our list of phases has no other structure of this formula, so none was compared."], "values": {"formation_energy_eV_per_atom": -0.636, "energy_above_hull_meV_per_atom": 92, "cohesive_energy_eV_per_atom": 4.42, "band_gap_eV": 0.0, "states_at_fermi_level_per_eV_per_atom": 0.85, "unenhanced_sommerfeld_coefficient_mJ_per_K2_per_mol_of_atoms": 2.0, "density_g_per_cm3": 8.69, "volume_Å3_per_atom": 28.33, "magnetic_order": "none", "formation_energy_with_spin_orbit_eV_per_atom": -0.652, "band_gap_with_spin_orbit_eV": 0.0, "states_at_fermi_level_with_spin_orbit_per_eV_per_atom": 0.86, "dimensions_of_bonding": 3, "is_polar": false, "nearest_neighbours_Å": {"Y–Au": 2.96, "La–Au": 3.21}, "neighbours": {"La1": "8 Au (4 at 3.29 and 4 at 3.37 Å) and 6 La (4 at 3.75 and 2 at 3.76 Å)", "La2": "6 Au (2 at 3.21 and 4 at 3.30 Å), 4 Y (2 at 3.67 and 2 at 3.95 Å) and 4 La (2 at 3.75 and 2 at 3.76 Å)", "Y": "2 Au at 2.96 Å (79° apart), 6 Y (4 at 3.44 and 2 at 3.76 Å) and 4 La (2 at 3.67 and 2 at 3.95 Å)", "Au1": "8 La (4 at 3.21 and 4 at 3.29 Å)", "Au2": "2 Y at 2.96 Å (79° apart) and 6 La (4 at 3.30 and 2 at 3.37 Å)"}, "shortest_distances_of_other_pairs_Å": {"Au–Au": 3.76}, "lowest_mixture_of_other_formulas": [{"formula": "La2Au", "space_group": "Pnma", "share_of_atoms": 0.375, "formation_energy_eV_per_atom": -0.632, "structure_is_from": "the Materials Project"}, {"formula": "Y2Au", "space_group": "Pnma", "share_of_atoms": 0.375, "formation_energy_eV_per_atom": -0.709, "structure_is_from": "the Materials Project"}, {"formula": "LaAu", "space_group": "Cmcm", "share_of_atoms": 0.25, "formation_energy_eV_per_atom": -0.9, "structure_is_from": "the Materials Project"}], "energy_above_that_mixture_meV_per_atom": 92}, "structure": {"cell": {"a": 3.76, "b": 5.402, "c": 22.314}, "sites": [["La", "2a", 0, 0, 0], ["La", "4j", 0.5, 0, 0.3834], ["Y", "4i", 0, 0, 0.2278], ["Au", "2c", 0.5, 0.5, 0], ["Au", "4j", 0.5, 0, 0.1252]], "relaxed_in": "r²SCAN", "before_relaxation": {"source": "a calculated one from the Alexandria database", "space_group": "Immm", "cell": {"a": 3.752, "b": 5.425, "c": 22.319}, "sites": [["La", "2a", 0, 0, 0], ["La", "4j", 0.5, 0, 0.3825], ["Y", "4i", 0, 0, 0.2297], ["Au", "2c", 0.5, 0.5, 0], ["Au", "4j", 0.5, 0, 0.1253]]}}, "notes_on_the_results": {"notes": ["No lower state came from starting with parallel or opposed spins."]}, "run_times": {"relaxation_and_ground_state": ["The learned potential PET-MAD, first guess at the structure, which DFT may not use (8 atoms): 14 s on 4 vCPUs (AMD EPYC).", "Our DFT code, r²SCAN single point, 13 runs (8 atoms): from 11 s (160 k-points, light settings) to 39 s (160 k-points, spin-polarised, light settings) on 4 vCPUs (AMD EPYC), summing to 4.6 min.", "Our DFT code, r²SCAN single point, 6 runs (16 atoms, spin-polarised, light settings): from 19 s (80 k-points) to 34 s (120 k-points) on 16 vCPUs (AMD EPYC), summing to 2.6 min.", "Our DFT code, r²SCAN relaxation (8 atoms, 160 k-points, 6 steps): 18 s on 16 vCPUs (AMD EPYC).", "Our DFT code, r²SCAN single point with band energies (8 atoms, 192 k-points, bands at 176 k-points): 14 s on 16 vCPUs (AMD EPYC).", "Our DFT code, r²SCAN single point with density of states (8 atoms, 120 k-points, 960-point k-mesh for the density of states): 8 s on 16 vCPUs (AMD EPYC).", "Our DFT code, r²SCAN+SOC single point with density of states (8 atoms, 120 k-points, 960-point k-mesh for the density of states): 30 s on 16 vCPUs (AMD EPYC).", "Together these used 79 vCPU-minutes."]}}